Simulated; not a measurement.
{"property": "capture of carriers at a defect's level", "host": "wurtzite ZnO", "formula": "ZnO", "space_group": "P6_3mc", "defect": "Mg on a site of Zn next to N on a site of O", "symbol": "Mg_Zn–N_O", "level": "(+3/+2)", "series": ["Capture at the levels of Mg_Zn–N_O in wurtzite ZnO", "Capture at the (+3/+2) level of Mg_Zn in wurtzite ZnO, alone and with a neighbouring defect", "Capture at the (+3/+2) level of N_O in wurtzite ZnO, alone and with a neighbouring defect"], "method": "Every value is calculated by DFT, and not measured, in our plane-wave PAW DFT code. Each is under its method's name: the screened hybrid HSE06; DD-r²SCAN, which is r²SCAN with a share of 1/ε∞ = 0.229 of unscreened exact exchange; the middle-range hybrid HISS; or plain r²SCAN, whose gap is too narrow. The cell has 140 sites, on r²SCAN's lattice, with one mean-value k-point and smooth cutoffs centred on 510 eV (HSE06 and HISS) and 540 eV (DD-r²SCAN and r²SCAN). Each charge's start came from a search of many sites, shapes and spins in r²SCAN and HSE06, on an earlier build. HSE06 relaxed those starts. To find two states that a downhill path joins, one charge's structure is then given the other charge and relaxed. Each method relaxed both states at those spins, and followed each along the line through the minima, with closed shells kept unpolarised. Lower electronic states were searched for at both minima's structures, and not at the other points. The points take a looser SCF tolerance than the default, which moved a test's energy by under 0.2 meV. Where the carrier leaves its orbital on the defect, the difference of the two curves is extended as a straight line. Levels have Kumagai and Oba's correction (Phys. Rev. B 89, 195205), and count from that method's own band edges. The ions beyond the cell are added, as a second vibration that a point charge displaces, to the relaxation energies, Huang–Rhys factors, light, barriers and cross-sections. Cross-sections follow Alkauskas, Yan and Van de Walle (Phys. Rev. B 90, 075202), on each method's anharmonic curves. All take HSE06's electron–phonon coupling with the bands within 26 meV of the edge, uncorrected for the cell's charge, and a point charge's Sommerfeld factor at HSE06's harmonic mean mass. That analysis is by our own code. There is no spin–orbit coupling, dispersion term, vibrational entropy or narrowing of the gap by vibrations.", "lab_check": {"result": "This kind missed most of the marks that were set before it was compared with measurements. Only its levels passed. The figures are HSE06's, mostly for Si, Ge and GaN, and no gate oxide or silicon nitride was checked.", "levels": "Passed in HSE06 and DD-r²SCAN, and missed in the other two. 55 of 57 were found, and missed by 0.13 eV on average (10% of the gap), and by up to 0.67. DD-r²SCAN's missed by 0.13, HISS's by 0.18 and r²SCAN's by 0.28. Differences within a host missed by 0.14 eV, which is 90% of their mean size, though those over 0.2 eV had the right sign in 93% of pairs. The only three in oxides (Ga₂O₃ and ZnO) were all about 0.4 eV too shallow (34 to 71% of their depth). HSE06's gaps of GaN and AlN are 8% too narrow, and the other hybrids' 5 to 16% too wide. Oxides' gaps may be further off.", "relaxation_energies": "Missed. 20 were too large by 0.17 eV on average (53% of the measured mean), as an offset and not a factor, and the other hybrids' were larger still. In GaN about 0.07 eV of that comes from how the measured ones are defined. Changes within a host were good to 28%, and those over 0.1 eV had the right sign in 96% of pairs. Ten phonon energies were 37% too low, largely as they leave out the ions beyond the cell.", "light": "Missed. All 16 energies were too low, by 0.45 eV on average (17%; DD-r²SCAN's missed by 12% and HISS's by 11%) and by up to 1.3 in ZnO, though changes over 0.2 eV within a host all had the right sign. Ten widths in GaN were within 11% on average, but their order was unreliable.", "cross_sections": "Missed badly. 30 of 44 got a value. The 16 that release under three times their relaxation energy were off by a median factor of 10, and by up to 10⁵. The other 14 were off by a median factor of about 6,000, and by up to 10¹⁰ or more, nearly all too low, as were all 7 at attractive centres.", "barriers": "Missed. The cross-sections' own had a value for only 11, which missed by 0.02 eV on average, or as much as their size. Of the 16 classical barriers on the curves, 8 were under 0.1 eV, and the rest were 0.12 to 2.3 eV. So a high barrier or a small cross-section here doesn't show that the real capture is slow."}, "known_error": "A random sample, of 69 levels of 25 defects, was repeated in HSE06 in a cell about twice as large, at one k-point. In gaps over 2 eV the levels moved by 0.3% of the gap on average, the relaxation energies by 1.5% of their mean and the barriers by 5% of theirs. In narrower gaps those were 1.3%, 7% and 27%, the last mostly in a few cases. Cross-sections typically moved under twofold, but at worst by over 10⁵ (in Ge). By the later, fuller set of those repeats, about one in nine distances between the minima, and one in seven Huang–Rhys factors, moved by 10% or more. Searching 26 crossings in all coordinates changed their barriers by about 20% of their mean, and lowered 5 by over 0.1 eV. In a small cell, VASP's HSE06 repeated 172 sums of the two relaxation energies to 0.3% of their mean in the wider gaps, and to 0.5% in the narrower. In one more it ended in another electronic state, and was 55% higher. A barrier that rests on an extended curve is rough. Searching 61 defects again, with three times the random moves, found a lower state at 7 of their 183 stable charges (4%).", "definitions": "Q is the mass-weighted distance along the straight line from the higher charge's minimum (x = 0) to the lower's (x = 1). A charge's relaxation energy is its energy at the other's structure above its own minimum. Its phonon energy is from the cell's curvature along Q about that minimum, and its Huang–Rhys factor counts the phonons in its relaxation. A barrier on the curves is the least classical energy at which the two states meet, with the carrier at its band's edge. Tunnelling or a crossing off the line can make a real activation energy far lower, and a repulsive centre's field adds to it. Marcus's is (released − λ)²/4λ, for the mean relaxation energy λ, where the two are within twofold. A capture is inverted if it releases more than the final charge's relaxation energy. Light's energies are vertical ones, between the level and that band's edge. They're given where they lie in the gap and both charges keep the carrier on the defect, and don't show that it glows. A width is at half height, for a Gaussian. It takes one vibration along the line for all those in the cell, and so is narrower than they would give wherever soft and stiff ones both take part. A cross-section is for direct capture by many phonons alone, into one final structure, and is the coefficient over √(3kT/m), with the density-of-states mass. It leaves out capture through excited or hydrogen-like states, other vibrations, Auger capture and light, so a real one can be far larger. The carrier is taken to be in its band, though many oxides trap holes by themselves. A host's atom between the sites, with an empty site beside it, has sometimes just swung aside by about 1 Å, with its bonds whole. A small v is a vacancy.", "notes_with_values_in_HSE06_unless_they_name_another_method": ["Some of these results are doubtful; see the notes after them."], "band_gap_eV": {"HSE06": 2.54, "DD-r²SCAN": 3.35, "HISS": 3.46, "r²SCAN": 1.26}, "level_above_valence_band_eV": {"HSE06": 0.72, "DD-r²SCAN": 1.23, "HISS": 1.28, "r²SCAN": -0.2}, "distance_between_the_minima_u½Å": {"HSE06": 5.32, "DD-r²SCAN": 5.27, "HISS": 4.88, "r²SCAN": 5.38}, "longest_move_of_an_atom_Å": {"HSE06": 0.46, "DD-r²SCAN": 0.46, "HISS": 0.4, "r²SCAN": 0.48}, "part_of_each_relaxation_energy_from_ions_beyond_the_cell_eV": 0.21, "states": [{"charge": 3, "net_spin_μB": 2, "structure_in_HSE06": "One Mg lies 0.96 Å from a 4-fold site of Zn, with 4 O at 1.88 to 2.12 Å, 1 N at 2.20 Å and 2 Zn at 2.68 Å. One N lies 0.60 Å from a 4-fold site of O, with 1 O at 1.24 Å, 1 Mg at 2.20 Å and 2 Zn at 2.21 to 2.22 Å. One O lies between the sites, with 1 N at 1.24 Å, 1 Mg at 2.12 Å, 3 Zn at 2.36 to 2.88 Å and 4 O at 2.85 to 3.03 Å. A 4-fold site of O is empty, 2.91 Å from the Mg, 2.66 Å from the N and 1.42 Å from the O.", "relaxation_is_a_rough_one_from_an_extended_curve_in": "r²SCAN", "relaxation_energy_eV": {"HSE06": 1.41, "DD-r²SCAN": 1.51, "HISS": 1.6, "r²SCAN": 1.09}, "phonon_energy_meV": {"HSE06": 20, "DD-r²SCAN": 20, "HISS": 22, "r²SCAN": 18}, "Huang_Rhys_factor": {"HSE06": 64.0, "DD-r²SCAN": 67.0, "HISS": 66.0, "r²SCAN": 53.0}}, {"charge": 2, "net_spin_μB": 1, "structure_in_HSE06": "One Mg lies 0.83 Å from a 4-fold site of Zn, with 4 O at 1.90 to 2.19 Å, 1 N at 2.11 Å and 2 Zn at 2.74 Å. One N lies 0.33 Å from a 4-fold site of O, with 1 O at 1.37 Å, 2 Zn at 2.07 to 2.08 Å and 1 Mg at 2.11 Å. One O lies between the sites, with 1 N at 1.37 Å, 1 Mg at 1.97 Å and 3 Zn at 2.13 to 2.71 Å. A 4-fold site of O is empty, 2.79 Å from the Mg, 2.91 Å from the N and 1.54 Å from the O.", "relaxation_is_a_rough_one_from_an_extended_curve_in": "r²SCAN", "relaxation_energy_eV": {"HSE06": 1.5, "DD-r²SCAN": 1.57, "HISS": 1.65, "r²SCAN": 1.29}, "phonon_energy_meV": {"HSE06": 21, "DD-r²SCAN": 22, "HISS": 24, "r²SCAN": 20}, "Huang_Rhys_factor": {"HSE06": 63.0, "DD-r²SCAN": 65.0, "HISS": 63.0, "r²SCAN": 58.0}}], "electron_capture": {"reaction": "Mg_Zn–N_O(+3) + e⁻ → Mg_Zn–N_O(+2)", "centre": "attractive", "energy_released_eV": {"HSE06": 1.82, "DD-r²SCAN": 2.12, "HISS": 2.19, "r²SCAN": 1.46}, "barrier_rests_on_an_extended_curve_in": "HSE06, DD-r²SCAN, HISS and r²SCAN", "barrier_on_the_curves_eV": {"HSE06": 0.02, "DD-r²SCAN": 0.06, "HISS": 0.05, "r²SCAN": 0.01}, "Marcus's_barrier_eV": {"HSE06": 0.02, "DD-r²SCAN": 0.05, "HISS": 0.05, "r²SCAN": 0.01}, "emitted_light_eV": {"HSE06": 0.32, "DD-r²SCAN": 0.54, "HISS": 0.54}, "doubts_on_the_cross_section": "With the coupling at Mg_Zn–N_O(+3) instead, HSE06 gives 4.6e-14 cm². An attractive centre often captures much faster through its hydrogen-like states.", "direct_multiphonon_cross_section_at_300_K_cm²": {"HSE06": 3.4e-15, "DD-r²SCAN": 1.1e-15, "HISS": 1.1e-15, "r²SCAN": 5.5e-15}, "its_range_among_the_hybrids_in_decades": 0.5, "in_HSE06": {"coupling_eV_per_u½Å": 0.0028, "coupling_taken_at": "Mg_Zn–N_O(+2)", "Sommerfeld_factor_at_300_K": 27.0, "coefficient_at_300_K_cm³_per_s": 7.9e-08, "cross_section_cm²": {"150 K": 5.4e-15, "450 K": 2.4e-15}, "its_activation_energy_near_300_K_eV": -0.02}}, "hole_capture": {"reaction": "Mg_Zn–N_O(+2) + h⁺ → Mg_Zn–N_O(+3)", "centre": "repulsive", "energy_released_eV": {"HSE06": 0.72, "DD-r²SCAN": 1.23, "HISS": 1.28, "r²SCAN": -0.2}, "barrier_on_the_curves_eV": {"DD-r²SCAN": 0.02, "HISS": 0.02}, "Marcus's_barrier_eV": {"HSE06": 0.09, "DD-r²SCAN": 0.02, "HISS": 0.02, "r²SCAN": 0.41}, "absorbed_light_that_frees_the_carrier_eV": {"HSE06": 2.22, "DD-r²SCAN": 2.81, "HISS": 2.92}, "doubts_on_the_cross_section": "A point charge overstates the repulsion of so heavy or weakly screened a carrier.", "direct_multiphonon_cross_section_at_300_K_cm²": {"HSE06": 5.2e-23, "DD-r²SCAN": 1.5e-21, "HISS": 1.1e-21, "r²SCAN": "under 1e-24"}, "its_range_among_the_hybrids_in_decades": 1.5, "in_HSE06": {"coupling_eV_per_u½Å": 0.0024, "coupling_taken_at": "Mg_Zn–N_O(+3)", "Sommerfeld_factor_at_300_K": 7.1e-06, "coefficient_at_300_K_cm³_per_s": 4.6e-16, "cross_section_cm²": {"150 K": "under 1e-24", "450 K": 6.7e-22}, "its_activation_energy_near_300_K_eV": 0.18}}, "agreement_between_methods": {"the_level_lies": {"in the gap's lower half": "HSE06, DD-r²SCAN and HISS", "outside the gap": "r²SCAN"}, "the_lower_barrier_on_the_curves_is": {"the electron's": "HSE06 and r²SCAN", "neither, within 0.05 eV or both too high": "DD-r²SCAN and HISS"}, "the_electron's_capture_is": {"inverted": "HSE06, DD-r²SCAN, HISS and r²SCAN"}, "the_hole's_capture_is": {"not inverted": "HSE06, DD-r²SCAN, HISS and r²SCAN"}, "range_of_λ_among_the_hybrids_as_percent_of_its_mean": 11}, "atoms_in_HSE06": {"orbital_that_takes_the_carrier": "By Löwdin's projections at x = 0.5 and one k-point, which can make like atoms differ, it has 55% on N1 (mostly p) and 27% on O1 (mostly p), and 1% on the half of the atoms that is furthest from the defect.", "bonds_and_near_distances_that_change_most_Å_from_+3_to_+2": ["Zn6–N1 3.097 → 2.372", "Zn3–O1 2.361 → 2.134", "Mg1–O1 2.122 → 1.968", "Zn2–N1 2.216 → 2.075", "Zn1–N1 2.213 → 2.078", "O4–Mg1 2.058 → 2.192"], "columns": "atom | place at x = 0, in Å from the defect's middle | move to x = 1, in Å | moments at x = 0 and 1, in μB | Bader charges likewise", "nearest_atoms": ["Mg1 | -0.75 0.44 -1.38 | 0.05 -0.03 0.11 | 0.05 0.01 | 1.73 1.73", "N1 | 1.00 -0.58 -0.51 | 0.07 -0.04 -0.26 | 0.99 0.45 | -0.23 -0.70", "O1 | 0.25 -0.15 0.39 | 0.07 -0.04 -0.10 | 0.67 0.36 | -0.62 -0.77", "O2 | -2.25 -0.69 -1.21 | -0.01 0.01 0.01 | 0.00 0.00 | -1.41 -1.41", "O3 | -0.52 2.30 -1.21 | -0.02 0.01 0.01 | 0.00 0.00 | -1.41 -1.41", "O4 | -0.54 0.32 -3.43 | -0.03 0.01 -0.03 | 0.01 0.00 | -1.38 -1.37", "Zn1 | 2.97 0.42 -0.38 | -0.08 -0.11 -0.04 | 0.07 0.06 | 1.30 1.29", "Zn2 | 1.13 -2.79 -0.39 | 0.06 0.13 -0.03 | 0.07 0.05 | 1.30 1.29", "Zn3 | 1.49 -0.87 2.27 | -0.15 0.09 -0.19 | 0.02 0.01 | 1.30 1.31", "Zn4 | -2.46 -0.85 2.25 | -0.01 0.00 -0.01 | 0.00 0.00 | 1.27 1.26", "Zn5 | -0.49 2.58 2.28 | 0.00 -0.01 -0.02 | 0.00 0.00 | 1.27 1.26", "Zn6 | 1.13 -0.65 -3.61 | -0.01 0.01 0.46 | 0.01 0.01 | 1.28 1.27"]}, "curves_in_HSE06": {"columns": "x | Q in u½Å | the cell's energy in eV above its own minimum, of Mg_Zn–N_O(+3) | of Mg_Zn–N_O(+2). Brackets mark a point that the curve leaves out, as one charge's electrons are changing their state there or before it, and a dash one that wasn't obtained.", "points": ["-1.27 | -6.79 | 2.666 | –", "-0.98 | -5.20 | 1.435 | –", "-0.66 | -3.52 | 0.618 | –", "-0.33 | -1.76 | 0.149 | (1.764)", "0.00 | 0.00 | 0.000 | 1.290", "0.25 | 1.33 | 0.081 | 0.753", "0.50 | 2.66 | 0.317 | 0.346", "0.75 | 3.99 | 0.699 | 0.090", "1.00 | 5.32 | 1.203 | 0.000", "1.32 | 7.00 | (1.688) | 0.168", "1.58 | 8.42 | – | 0.654", "1.81 | 9.64 | – | 1.481", "2.00 | 10.67 | – | 2.709"]}, "host_crystal": {"primitive_cell_Å": ["3.2354 0.0000 0.0000", "-1.6177 2.8020 0.0000", "0.0000 0.0000 5.2115"], "supercell_matrix": [[2, 4, -1], [1, -3, -1], [-4, -3, -1]], "nearest_image_Å": 12.4, "means_over_directions_in_r²SCAN": {"optical_permittivity": 4.36, "static_permittivity": 9.08, "mean_longitudinal_optical_phonon_meV": 70}, "masses_of_one_band_and_valley_in_HSE06": {"electron": {"density_of_states": 0.25, "harmonic_mean": 0.25}, "hole": {"density_of_states": 1.7, "harmonic_mean": 0.7}}}, "notes_on_the_results": {"notes_with_values_in_HSE06_unless_they_name_another_method": ["This Mg_Zn–N_O(+3) lies 0.02 eV above the lowest that was found at that charge. The level between the two charges' lowest states is at 0.75 eV from the valence band's edge.", "Mg_Zn–N_O(+2) is never the lowest charge (a negative U), by at least 0.25 eV: +3 and 0 are equal at 0.49 eV from the valence band's edge.", "In the search for starts this pair at +3 and +2 lay above its separated parts at every Fermi level, so there it isn't bound, and would last only while they can't move.", "When the lowest Mg_Zn–N_O(+3) was given an electron, it relaxed to a state 0.32 eV above the lowest Mg_Zn–N_O(+2).", "In r²SCAN the level lies outside the gap, so one of the two charges would give up its carrier to a band."]}, "run_times": ["HSE06 relaxation and search for lower electronic states in our DFT code, 4 runs (140 atoms): 23 to 37 s each on one H100.", "HSE06 in our DFT code: both charges' relaxations, the points of both curves, and the searches for lower electronic states (140 atoms): 168 s on one H100.", "HSE06 relaxation of the perfect supercell, and band edges in the primitive cell, in our DFT code (140 atoms): 13 s on one H200.", "HSE06 electron–phonon couplings with the band edges in our DFT code (140 atoms): 132 s on one H100.", "DD-r²SCAN in our DFT code: both charges' relaxations, the points of both curves, and the searches for lower electronic states (140 atoms): 201 s on one H100.", "DD-r²SCAN relaxation of the perfect supercell, and band edges in the primitive cell, in our DFT code (140 atoms): 17 s on one H200.", "HISS in our DFT code: both charges' relaxations, the points of both curves, and the searches for lower electronic states (140 atoms): 258 s on one H100.", "HISS relaxation of the perfect supercell, and band edges in the primitive cell, in our DFT code (140 atoms): 26 s on one H200.", "r²SCAN in our DFT code: both charges' relaxations, the points of both curves, and the searches for lower electronic states (140 atoms): 1,189 s on 32 vCPUs (Intel Xeon 6975P-C).", "r²SCAN relaxation of the perfect supercell, and band edges in the primitive cell, in our DFT code (140 atoms): 12 s on 32 vCPUs (AMD EPYC)."]}